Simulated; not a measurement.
{"formula": "Bi2OS2", "space_group": "P4/nmm", "property": "point defect", "of": {"defect": "interstitial H"}, "method": {"name": "r²SCAN+rVV10 supercell at one k-point, searched from several starting structures in PBEsol, corrected for its size, and set against HSE06's band edges", "program": "VASP 6.6.1, with our DFT code for the band edges and the permittivity, and pydefect 0.10.1 for the correction", "known_error": "Hydrogen's levels were 0.07 eV from measured ones on average in eight semiconductors; formation energies were 0.5 eV off for Schottky and Frenkel pairs, nearly all in halides, and a like calculation of neutral oxygen vacancies was 0.8 eV off."}, "notes": ["Only its likeliest places were calculated, so a lower one may have been missed. Only the nearest neighbours are listed, so longer bonds may be left out.", "The remaining notes are on the crystal's structure and ground state.", "The ground state's two gaps alone don't show whether spin–orbit coupling has inverted the bands.", "Without spin–orbit coupling, the gap in r²SCAN+rVV10 of a compound of Pb, Bi or Po can be far wider than the real one, as it is in PbTe and Bi₂Te₃.", "With spin–orbit coupling a gap in r²SCAN+rVV10 is usually too narrow, unless the bands are inverted, so it needn't be nearer the real one than the gap without."], "values": {"host_band_gap_eV": 1.28, "stable_charges": [1, 0], "transition_levels": [{"charges": "+1/0", "above_valence_band_eV": 1.28, "below_conduction_band_eV": 0.0, "kind": "shallow donor"}], "formation_energy_with_fermi_level_at_valence_band_top_eV": {"+1": -0.07, "0": 1.21, "-1": 3.16}, "formation_energy_with_fermi_level_in_mid_gap_eV": 0.57, "growth_for_these_energies": {"favours_the_defect": "most", "chemical_potentials_from_elements_at_0_K_eV": {"H": -0.71}, "in_equilibrium_with": ["H₂ gas at 1000 K and 1 bar"]}}, "structure": {"origin_choice": 2, "cell": {"a": 3.948, "c": 13.913}, "sites": [["Bi", "2c", 0.25, 0.25, 0.0898], ["Bi", "2c", 0.25, 0.25, 0.6331], ["O", "2a", 0.75, 0.25, 0], ["S", "2c", 0.25, 0.25, 0.3924], ["S", "2c", 0.25, 0.25, 0.8129]], "relaxed_in": "r²SCAN+rVV10", "starting_structure": "a calculated one from the Materials Project"}, "ground_state": {"method": "r²SCAN+rVV10", "program": "our DFT code", "energy_above_hull_meV_per_atom": 0, "magnetic_order": "none"}, "notes_on_the_results": {"notes": ["Charges from +1 to −1 were calculated, in a supercell of 80 atoms whose images lie 11.2 Å apart. There, at one mean-value k-point, away from Γ, VASP relaxed eleven defect structures with PBEsol, and then, with r²SCAN+rVV10, the best at each charge that the defect held. A relaxation stops, often at its first step in the second functional, once it is predicted to gain under 4 meV more in the first or 8 meV in the second, and that gain is counted. One that runs out of steps may have up to 50 meV left. The size correction (after Kumagai and Oba) uses a static permittivity of 27 to over 200 by axis.", "Aligned by the mean electrostatic potential, HSE06's valence-band top lies 0.19 eV below r²SCAN+rVV10's, and its conduction-band bottom 0.02 eV above r²SCAN+rVV10's, whose gap is 1.08 eV with the supercell's settings. These values leave out spin–orbit coupling, which narrows the ground state's gap by 0.59 eV. Unless it is said below, a deep level stays put while those edges move, so its depth changes by that edge's shift.", "The level (+1/0) is shallow: no deeper state of its electron was found by a search that began in PBEsol, and a hydrogen-like model with a calculated band mass of 0.28 free-electron masses binds it by under 0.01 eV. No negative state was found to be stable in the gap (though the crossing (+1/−1) lies only 0.33 eV inside the conduction band).", "At a charge of +1, it has 1 O at 0.99 Å.", "At a charge of −1 it or the atoms near it can rearrange, but the best such structure that was found misses being stable by 0.67 eV where it comes nearest: it has 2 Bi at 1.97 Å.", "H₂ is taken as no richer than at 1000 K and 1 bar, and all else is at 0 K. Steam and hydrogen's other gaseous compounds are counted only as solids at 0 K, so in a crystal that hydrogen reduces easily the true formation energy is higher. With the Fermi level less than 0.07 eV above the valence-band top its energy is below zero, so it would form until it had pushed the Fermi level back."]}, "run_times": {"this_property": ["Our DFT code, r²SCAN single point, 2 runs (10 atoms): 5 s (50 k-points) and 6 s (196 k-points) on 4 vCPUs.", "Our DFT code, r²SCAN single point with band energies, 7 runs (10 atoms): from 5 s (50 k-points, bands at 7 k-points) to 9 s (50 k-points, bands at 10 k-points) on 4 vCPUs, summing to 52 s.", "Our DFT code, HSE06 single point with band energies (10 atoms, 98 k-points, bands at 2 k-points): 31 s on 16 vCPUs (AMD EPYC).", "Our DFT code, r²SCAN DFPT Γ-point phonons, permittivity and Born charges with their ground state (10 atoms, 128 k-points, 672-point k-mesh for the field's response in a reduced basis): 4.5 min on 16 vCPUs (AMD EPYC).", "Our DFT code, r²SCAN DFPT Γ-point phonons with their ground state (10 atoms, 400 k-points): 4.0 min on 16 vCPUs (AMD EPYC).", "pydefect, finite-size charge corrections, 11 runs: 3 to 5 s each on 4 vCPUs (AMD EPYC), summing to 45 s.", "Its runs, timed or not, include those on the perfect crystal, and any on an element, but not those behind its hull of competing phases."]}}